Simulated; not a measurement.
{"formula": "Zr2NiOsBi2", "space_group": "I-42d", "property": "orbital make-up of the electronic states", "method": {"name": "r²SCAN, with Löwdin's projections of the states", "program": "our DFT code", "known_error": "In our tests on 61 crystals, our DFT code and VASP agreed within 0.05 eV on a centre and 1 point on a share nine times in ten, but another choice of orbitals often changes a share by 10 to 60% of itself, and typically moves a centre by 0.1 eV, or by 0.3 for an early metal's d and 0.7 for a metal's p."}, "notes": ["Our DFT code projects the states on free atoms' orbitals, made orthogonal by Löwdin's method, and our own script averages over energy, so counts and shares are approximate.", "A shell's centre is the mean energy of the middle 80% of its filled states, over all its element's atoms, and its marks are the means around their 10% and 90% points. Its count includes its share of the bonds, so a formally empty shell has one too.", "Energies are from the valence-band top, and states are counted down to −12 eV, or −17 for Zr 4d, Bi 6s and Bi 6p. A shell may have gaps between its marks, so its centre is a mean and needn't be a level. Weight in a distant band can pull a mark far out, and the centre too.", "The shares of the highest filled and the lowest empty state are means over any states that are degenerate with them. Those within 0.3 eV can differ, since a flatter band nearby can outweigh that state.", "The rest of the states lies in shells that aren't named, such as most elements' outer s, or in no orbital, as between the atoms. Most metals' empty p shells aren't projected on, so their neighbours' counts and shares take in part of that weight.", "These states are calculated without spin–orbit coupling, which would split Bi 6p and Os 5d.", "The remaining notes are on the crystal's structure and ground state.", "Without spin–orbit coupling, the gap in r²SCAN of a compound of Pb, Bi or Po can be far wider than the real one, as it is in PbTe and Bi₂Te₃."], "values": {"filled_shells": {"Zr 4d": {"electrons_per_atom": 3.1, "centre_eV": -2.02, "lower_mark_eV": -5.4, "upper_mark_eV": -0.5}, "Ni 3d": {"electrons_per_atom": 8.9, "centre_eV": -2.04, "lower_mark_eV": -3.2, "upper_mark_eV": -1.4}, "Os 5d": {"electrons_per_atom": 7.3, "centre_eV": -1.98, "lower_mark_eV": -4.0, "upper_mark_eV": -0.7}, "Bi 6s": {"electrons_per_atom": 1.6, "centre_eV": -11.55, "lower_mark_eV": -12.0, "upper_mark_eV": -8.9}, "Bi 6p": {"electrons_per_atom": 3.6, "centre_eV": -3.46, "lower_mark_eV": -5.2, "upper_mark_eV": -0.9}}, "shares_within_0.3_eV_of_the_valence_band_top_percent": {"Zr 4d": 45, "Os 5d": 28, "Bi 6p": 15, "Ni 3d": 4, "the rest": 7}, "shares_within_0.3_eV_of_the_conduction_band_bottom_percent": {"Zr 4d": 50, "Ni 3d": 21, "Bi 6p": 13, "Os 5d": 12, "the rest": 4}, "shares_of_the_highest_filled_state_percent": {"Zr 4d": 67, "Bi 6p": 15, "Os 5d": 10, "Ni 3d": 1, "the rest": 6}, "shares_of_the_lowest_empty_state_percent": {"Zr 4d": 48, "Ni 3d": 25, "Os 5d": 12, "Bi 6p": 12, "the rest": 3}}, "structure": {"cell": {"a": 6.358, "c": 12.689}, "sites": [["Zr", "8d", 0.2533, 0.25, 0.125], ["Ni", "4a", 0, 0, 0], ["Os", "4b", 0, 0, 0.5], ["Bi", "8d", 0.7608, 0.25, 0.125]], "relaxed_in": "r²SCAN", "starting_structure": "a calculated one from the Open Quantum Materials Database"}, "ground_state": {"method": "r²SCAN", "program": "our DFT code", "energy_above_hull_meV_per_atom": 31, "magnetic_order": "none"}, "run_times": {"this_property": ["Our DFT code, r²SCAN single point with density of states (12 atoms, 5×5×5 k-mesh, 10×10×10 k-mesh for the density of states): 61 s on 16 vCPUs (Intel Xeon)."]}}